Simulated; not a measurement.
{"formula": "Eu2(CN2)Br2", "space_group": "C2/m", "property": "band gap", "method": {"name": "HSE06, without phonons or spin–orbit coupling", "program": "our DFT code", "known_error": "In our tests on three rock-salt chalcogenides of divalent europium, HSE06's gap was 1 to 1.5 eV narrower than the measured one, and we have no test on its other compounds."}, "notes": ["The least direct gap is taken within one spin.", "With divalent europium this gap depends on the code: VASP's is usually about 0.3 eV narrower than our DFT code's.", "HSE06 with spin–orbit coupling isn't set up here for magnets.", "Coordinates of k are in the reciprocal axes of the conventional cell.", "The remaining notes are on the crystal's structure and ground state.", "r²SCAN can make the volume of a compound of divalent Eu 5% too small.", "r²SCAN puts europium's filled 4f states too high, so the real gap may be much wider than r²SCAN's.", "r²SCAN can choose the wrong magnetic order, or give one to a crystal that really has none."], "values": {"band_gap_eV": 3.07, "gap_type": "indirect", "valence_top_at": "zone-boundary point k = (1, 0, −0.5)", "conduction_bottom_at": "Γ", "least_direct_gap_eV": 3.17, "least_direct_gap_at": "zone-boundary point k = (1, 0, 0)", "band_gap_with_spin_orbit_eV": null}, "structure": {"cell": {"a": 9.911, "b": 4.274, "c": 7.445, "beta": 97.5}, "sites": [["Eu", "4i", 0.319, 0, 0.215], ["C", "2a", 0, 0, 0], ["N", "4i", 0.1146, 0, 0.9528], ["Br", "4i", 0.3718, 0, 0.6508]], "relaxed_in": "r²SCAN", "starting_structure": "a calculated one, made by putting other elements into a structure from the Materials Project or the Crystallography Open Database and relaxing it with the learned potential PET-OMat"}, "ground_state": {"method": "r²SCAN", "program": "our DFT code", "energy_above_hull_meV_per_atom": 0, "band_gap_eV": 1.14, "magnetic_order": "ferromagnetic"}, "notes_on_the_results": {"notes": ["Both edges belong to the majority spin."]}, "run_times": {"this_property": ["Our DFT code, HSE06 single point with band energies (7 atoms, 50 k-points, bands at 6 k-points, spin-polarised): 21 s on 16 vCPUs (AMD EPYC)."]}}